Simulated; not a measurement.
{"material": "amorphous Zr₅₂Hf₂₆Y₂₂ oxide", "family": "amorphous high-κ oxides", "design": {"base": "Zr", "second": "Y", "second_percent": 22, "third": "Hf", "third_percent": 26, "fourth": null, "fourth_percent": 0, "nitrogen": 0}, "nominal_atomic_percent": {"Hf": 9.0, "O": 65.4, "Y": 7.61, "Zr": 17.99}, "method": "The learned potential PET-MAD-S 1.6 cooled 6 melts of about 100 atoms (starting temperature 4100 to 4500 K) at 91 to 300 K/ps, with its pressure corrected to DFT's, to 45% of their starting temperature, and then to 300 K in a few ps. r²SCAN+rVV10 then relaxed each glass's atoms and volume at 0 K. Springs kept the hot anions from pairing. So fast a quench leaves more disorder than a real glass has, and the composition may really crystallise or unmix. VASP then calculated the cells in r²SCAN+rVV10 at one k-point, without spin. A cell counts as relaxed if no force is over 0.15 eV/Å. A learned potential proposes how the ions follow a strain or a field, and directions in which it slides are pinned. That can leave one cell's modulus a fifth too high. The moduli are Voigt's averages, an upper bound. Neighbours are counted within 1.32 times the cation's usual distance to its three nearest anions, and their means are over the cations. The mean bond length averages each kind of bond's median. The formation energy is from the elements' crystals and molecules, whose runs had their own cutoff and k-meshes, with no correction. The electrons' responses are plain r²SCAN's. The spectrum is of independent electrons on a finer mesh, with the empty bands raised by HSE06's shift. Tauc's line is fitted where α is 30,000 to 200,000 per cm, and no gap is given where it ends well below the cells' lowest transitions. The index is at 633 nm, from ε∞ in a finite field, with that spectrum's dispersion.", "check_against_measurements": {"summary": "Against measurements on dense films and bulk glasses of oxides and oxynitrides, this method's mean error, and its root-mean-square error in a change, were: density 1% low and 5% (45 cases); Young's modulus 18% low and 21% (29 cases); index 1% high and 3% (34 cases); dielectric constant κ 3% low and 37% (76 cases); Tauc gap 13% low and 23% (31 cases, and 1 with no value). Over amorphous materials of all sorts, they were 1% high and 2% for 50 bond lengths, and 1% high and 13% for 53 coordination numbers. No formation energy or thermal conductivity was compared.", "properties": {"density": {"bar": "met", "least_change_taken_as_resolved": "12%"}, "Young's modulus": {"bar": "missed, with an error in a change of 21% (23% among films), against a bar of 11% and 64% for predicting no change", "least_change_taken_as_resolved": "26%"}, "refractive index": {"bar": "missed, with an error in a change of 4.1% among films, against a bar of 3.5% and 19% for predicting no change", "least_change_taken_as_resolved": "7%"}, "dielectric constant κ": {"bar": "missed, with an error in a change of 37% (45% among films), against a bar of 15% and 90% for predicting no change", "least_change_taken_as_resolved": "57%"}, "Tauc gap": {"bar": "missed, with an error in a change of 23%, against a bar of 9% and 39% for predicting no change", "least_change_taken_as_resolved": "26%"}, "mean bond length": {"bar": "missed, with an error in a change of 2.7% among films, against a bar of 2% and 22% for predicting no change", "least_change_taken_as_resolved": "4%"}, "mean coordination number": {"bar": "missed, with an error in a change of 13% (15% among films), against a bar of 10% and 69% for predicting no change", "least_change_taken_as_resolved": "17%"}}}, "known_limit": "In the comparison with measurements, five of nine films with much La or Zr had a calculated κ of 1.6 to 1.8 times the measured one, though two of LaLuO₃ had a third too little. So a rise in κ that comes from adding either may not be real.", "density_g_per_cm3": {"mean": 6.399, "standard_error": 0.094, "cells": 6}, "youngs_modulus_gpa": {"mean": 125.691, "standard_error": 2.694, "cells": 6}, "refractive_index": {"mean": 2.119, "standard_error": 0.02, "cells": 4}, "static_dielectric_constant": {"mean": 22.376, "standard_error": 1.104, "cells": 4}, "tauc_gap_ev": {"mean": 5.241, "standard_error": 0.116, "cells": 4}, "mean_coordination": {"mean": 6.452, "standard_error": 0.074, "cells": 6}, "mean_bond_length_angstrom": {"mean": 2.164, "standard_error": 0.005, "cells": 6}, "formation_energy_ev_per_atom": {"mean": -3.722, "standard_error": 0.005, "cells": 6}, "reuss_lower_bound_on_youngs_modulus_gpa": 104.414, "neighbours": {"Hf": {"O": {"number": 6.241, "median_distance_angstrom": 2.095}}, "O": {"Hf": {"number": 0.858, "median_distance_angstrom": 2.095}, "Y": {"number": 0.796, "median_distance_angstrom": 2.317}, "Zr": {"number": 1.761, "median_distance_angstrom": 2.129}}, "Y": {"O": {"number": 6.804, "median_distance_angstrom": 2.317}}, "Zr": {"O": {"number": 6.407, "median_distance_angstrom": 2.129}}}, "spectrum": {"note": "Near and below the gap it includes the defect states that so fast a quench leaves.", "photon_energy_ev": [4.2, 4.7, 5.2, 5.7, 6.2, 6.7, 7.2, 7.7, 8.2], "epsilon_2": [0.0, 0.0, 0.02, 0.356, 1.374, 2.975, 4.34, 5.122, 5.548]}, "notes_on_the_results": {"remarks": ["1 of the 6 melts showed Bragg peaks at first, and ended amorphous only when cooled again, faster.", "HSE06's highest filled and lowest empty levels at Γ, which may be a defect's, lie 5.07, 5.02, 5.47, 5.33 eV apart in the cells. It puts the six levels on each side of the gap 1.12 eV further apart, on average, than r²SCAN does.", "Tauc's line is fitted to the cells' mean r²SCAN spectrum of independent electrons, raised by that much, where α is 30,000 to 200,000 cm⁻¹. α first reaches 10,000 cm⁻¹ at 5.40 eV and 100,000 cm⁻¹ at 6.05 eV.", "The cells' own indices are 2.156, 2.140, 2.065, 2.114, and those cells' mean density is 6.469 g/cm³."]}, "run_times": ["melt and quench on the learned potential PET-MAD-S 1.6 (with VASP's single points, to correct its pressure), 6 runs (96 to 101 atoms): 5,126 to 9,340 s each on 4 vCPUs (AMD EPYC, Intel Xeon).", "r²SCAN+rVV10 relaxation in VASP, 6 runs (96 to 101 atoms): 280 to 590 s each on 16 vCPUs (AMD EPYC, Intel Xeon).", "r²SCAN response to a field in VASP, 4 runs (96 to 101 atoms): 1,079 to 2,159 s each on 16 vCPUs (AMD EPYC, Intel Xeon).", "r²SCAN+rVV10 force constants in VASP, 4 runs (96 to 101 atoms): 342 to 514 s each on 16 vCPUs (AMD EPYC, Intel Xeon).", "r²SCAN+rVV10 elastic constants in VASP, 6 runs (96 to 101 atoms): 674 to 1,317 s each on 16 vCPUs (AMD EPYC, Intel Xeon).", "HSE06 levels in VASP, 4 runs (96 to 101 atoms): 209 to 471 s each on 16 vCPUs (AMD EPYC, Intel Xeon).", "r²SCAN optical spectrum in VASP, 4 runs (96 to 101 atoms): 516 to 1,154 s each on 16 vCPUs (AMD EPYC, Intel Xeon)."]}